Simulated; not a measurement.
{"formula": "Dy2OS2", "space_group": "Pnma", "property": "large polarons", "method": {"name": "r²SCAN, by Fröhlich's model and Feynman's solution of it, from the band masses, the Born charges and the vibrations at Γ", "program": "our DFT code", "known_error": "In our tests on six simple semiconductors and halides, the electrons' coupling lay within 20% of the value that follows from measurements in five (listed by Devreese, arXiv:cond-mat/0004497) and was half of it in CuCl (whose measured phonon we took from memory), and holes, edges of d or f bands and compounds of Pb, Bi or Po weren't tested; none of those tests used our PAW files with 4f in the core."}, "notes": ["With 4f held in the core, the band edges are those of the other electrons, and the real crystal may have a 4f level between them.", "Masses are in electron masses, at the polar phonons' energy from each band edge, and α is the Fröhlich coupling. The model leaves out short-range forces, which can trap a carrier whatever its α.", "The remaining notes are on the crystal's structure and ground state.", "Dy is calculated as trivalent, with its 4f electrons held in the core, so their moment and levels are left out. Its PAW file is pslibrary's, regenerated with an added f projector that was set by agreement with VASP.", "The gap in r²SCAN is usually too narrow, but the 4f levels that are left out, above all Pr's and Tb's, can really lie inside a wide gap, and make the real one narrower still."], "structure": {"cell": {"a": 15.536, "b": 3.796, "c": 6.727}, "sites": [["Dy", "4c", 0.0408, 0.25, 0.2054], ["Dy", "4c", 0.1645, 0.25, 0.7557], ["O", "4c", 0.0307, 0.25, 0.8689], ["S", "4c", 0.3187, 0.25, 0.5454], ["S", "4c", 0.4004, 0.25, 0.0133]], "relaxed_in": "r²SCAN", "starting_structure": "a measured one from the Crystallography Open Database"}, "values": {"electron_frohlich_coupling": 1.6, "electron_polaron_binding_meV": 71, "electron_polaron_mass_m_e": 0.71, "hole_frohlich_coupling": 2.42, "hole_polaron_binding_meV": 111, "hole_polaron_mass_m_e": 2.4, "mean_longitudinal_polar_phonon_meV": 44}, "ground_state": {"method": "r²SCAN", "program": "our DFT code", "energy_above_hull_meV_per_atom": 12, "magnetic_order_without_4f_moments": "none"}, "notes_on_the_results": {"notes": ["ε∞ is 5.60 and ε₀ is 16.5, and 1/ε∞ − 1/ε₀, as a mean over directions, is 0.118. The longitudinal polar modes that screen most lie between 28 and 64 meV.", "Electrons, at Γ: the conductivity mass is 0.50, and α uses ⟨√m⟩² = 0.56. Summed over the polar modes, α is 1.60, and with a mean phonon of 44 meV the length √(ħ/2mω) is 12.5 Å. The polaron is bound by 71.2 meV, and its mass is 0.71. With the band's anisotropy, the coupling adds to the polaron's mass, to first order, as α = 1.83 would in a round band. By direction and band, the masses run from about 0.26 to 1.2 or more, so one mass stands for them only roughly.", "Holes, at Γ: the conductivity mass is 1.3, and α uses ⟨√m⟩² = 1.4. Summed over the polar modes, α is 2.42, and with a mean phonon of 44 meV the length √(ħ/2mω) is 7.9 Å. The polaron is bound by 111 meV, and its mass is 2.4. With the band's anisotropy, the coupling adds to the polaron's mass, to first order, as α = 3.09 would in a round band. By direction and band, the masses run from about 0.47 to 2.8 or more, so one mass stands for them only roughly. The band is no ellipsoid, and by a rough estimate its warping could change the polaron's mass by a tenth to a fifth.", "Each band within 0.12 eV of an edge is calculated out to 0.4 Å⁻¹ from it, and interpolated smoothly between the calculated directions. The conductivity mass is from the carriers' mean squared speed in those bands, by Boltzmann's weights. Their kT is set to two fifths of the phonons' energy, so that a parabolic band's current would be carried at that energy.", "For the coupling and the range of masses, a band is taken as a parabola in each direction, which understates α and the polaron's mass where it flattens further out. Where it doesn't reach the phonons' energy, the parabola is fitted where it comes nearest to that, and is rough. In the coupling, a split-off band counts by its Boltzmann factor at 300 K, or is left out if it's over 0.04 eV away and flat in some direction. A polaron's mass is the conductivity mass times the factor that Feynman's whole solution gives for the ellipsoid that best fits its band."]}, "run_times": {"this_property": ["Our DFT code, r²SCAN DFPT Γ-point phonons, permittivity and Born charges with their ground state (20 atoms, 40 k-points, 384-point k-mesh for the field's response in a reduced basis): 12 min on 16 vCPUs (AMD EPYC).", "Our DFT code, r²SCAN single point with band energies (20 atoms, 24 k-points, bands at 56 k-points): 13 s on 16 vCPUs (Intel Xeon).", "Together these used 3.2 vCPU-hours."]}}